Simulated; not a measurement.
{"formula": "Na3PrTm2S6", "space_group": "C2/m", "property": "effective masses", "method": {"name": "r²SCAN without spin–orbit coupling or phonons, as the bare bands' conductivity masses, averaged over each edge's carriers at 300 K", "program": "Our DFT code and BoltzTraP2 26.3.1", "known_error": "We have no test with 4f electrons in the core, and in our tests against HSE06 with spin–orbit coupling, r²SCAN's mean masses were 8% off for the electrons of 12 semiconductors and 13% off for the holes of nine, which were mostly too light."}, "notes": ["A carrier's mass is the harmonic mean over directions.", "The distance to the next band is the least at one k-point, among the states within 0.1 eV of the edge.", "Real 4f levels, which are left out, can lie within the gap, and then take the place of a band edge.", "Coordinates of k are in the reciprocal axes of the conventional cell.", "The remaining notes are on the crystal's structure and ground state.", "Pr and Tm are calculated as trivalent, with their 4f electrons held in the core, so those moments and levels are left out. Their PAW files are pslibrary's, regenerated with an added f projector that was set by agreement with VASP.", "Tm's empty 4f level may really lie below the conduction band, and narrow the gap.", "The gap in r²SCAN is usually too narrow, unless a real 4f level lies inside it."], "caution": "Some of these results are doubtful; see the notes after them.", "structure": {"cell": {"a": 6.922, "b": 11.994, "c": 7.017, "beta": 109.26}, "sites": [["Na", "2a", 0, 0, 0], ["Na", "4g", 0, 0.3342, 0], ["Pr", "2d", 0, 0.5, 0.5], ["Tm", "4h", 0, 0.1669, 0.5], ["S", "4i", 0.2289, 0, 0.7297], ["S", "8j", 0.2502, 0.3262, 0.7283]], "relaxed_in": "r²SCAN", "starting_structure": "a calculated one from the Alexandria database"}, "values": {"electron_mass_mₑ": 0.57, "electron_masses_by_direction_mₑ": {"along a": 0.51, "along b": 0.51, "normal to the ab plane": 0.73}, "electron_density_of_states_mass_mₑ": 1.4, "effective_density_of_conduction_states_at_300_K_per_cm3": 4.3e+19, "conduction_bottom_at": "zone-boundary point k = (0.5, 0.5, −0.5)", "distance_to_the_next_conduction_band_eV": 0.37, "hole_mass_mₑ": 1.2, "hole_masses_by_direction_mₑ": {"along b": 0.97, "along a": 0.98, "normal to the ab plane": 1.9}, "hole_density_of_states_mass_mₑ": 2.3, "effective_density_of_valence_states_at_300_K_per_cm3": 8.6e+19, "valence_top_at": "Γ", "distance_to_the_next_valence_band_eV": 0.0}, "ground_state": {"method": "r²SCAN", "program": "our DFT code", "energy_above_hull_meV_per_atom": 9, "magnetic_order_without_4f_moments": "none"}, "notes_on_the_results": {"notes": ["Two bands meet at the valence top, to within 5 meV.", "HSE06 puts the conduction bottom at zone-boundary point k = (0, 1, 0), so the electrons' masses may differ from these."]}, "run_times": {"this_property": ["Our DFT code, r²SCAN single point with band energies, 6 runs (12 atoms, 36 k-points): from 10 s (bands at 64 k-points) to 16 s (bands at 301 k-points) on 16 vCPUs (Intel Xeon), summing to 81 s.", "BoltzTraP2, band interpolation and Boltzmann transport (12 atoms, 5 bands, 699 irreducible k-points): 22 s on 4 vCPUs (AMD EPYC).", "Together these used 23 vCPU-minutes."]}}